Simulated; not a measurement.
{"formula": "YAgNiF6", "space_group": "P-31c", "property": "Bader charges", "method": {"name": "r²SCAN+U (U = 2.4 eV on Ni), with Bader's analysis of the density", "program": "our DFT code", "known_error": "In our tests on over 100 crystals, our DFT code's and VASP's mean charges of an element differed by 0.01 e in the median, and by about 0.3 e at most, in perchlorates, where our DFT code's match a calculation with all the electrons."}, "notes": ["A Bader charge is not an oxidation state: in a salt it's usually smaller, and in an alloy it also counts how the atoms share the space.", "Our own script averages the atoms' charges, and gives any maximum of the density on a bond between two like atoms of a non-metal or metalloid to those atoms.", "The remaining notes are on the crystal's structure and ground state.", "In our tests on five chlorides and bromides, the gap in r²SCAN with a U was up to 1.5 eV too narrow. We have tested no fluoride, whose gap may be several eV too narrow.", "r²SCAN+U can choose the wrong magnetic order, or give one to a crystal that really has none."], "caution": "The crystal's structure or ground state is in some doubt; see the notes after the results.", "structure": {"cell": {"a": 5.65, "c": 9.683}, "sites": [["Ag", "2b", 0, 0, 0], ["Y", "2c", "1/3", "2/3", 0.25], ["Ni", "2d", "2/3", "1/3", 0.25], ["F", "12i", 0.0227, 0.3776, 0.6379]], "relaxed_in": "r²SCAN+U (U = 2.4 eV on Ni)", "starting_structure": "a calculated one from the Alexandria database"}, "values": {"mean_charges_e": {"Ag": 0.82, "Y": 2.39, "Ni": 1.48, "F": -0.78}, "mean_basin_volumes_Å3": {"Ag": 20.5, "Y": 12.8, "Ni": 8.9, "F": 15.3}}, "ground_state": {"method": "r²SCAN+U", "program": "our DFT code", "energy_above_hull_meV_per_atom": 120, "magnetic_order": "antiferromagnetic", "kind_of_order_is_decided_in_this_method": false}, "notes_on_the_results": {"notes": ["The remaining notes are on the crystal's structure and ground state.", "The magnetic order is undecided, since the lowest states are too close to rank with confidence.", "The gap depends on the order: in r²SCAN+U and on the same k-points, another state, with a net moment of 2.0 μB per formula unit, has a gap that is 0.06 eV narrower."]}, "run_times": {"this_property": ["Our DFT code, r²SCAN+U single point with Bader charges (18 atoms, 196 k-points, spin-polarised): 36 s on 16 vCPUs (AMD EPYC)."]}}